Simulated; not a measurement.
{"material": "amorphous Ba₀.₆Si₀.₄O₁.₄ on 4H-SiC", "family": "amorphous insulators on GaN and silicon carbide", "design": {"channel": "4H-SiC", "host": "Ba", "guest": "Si", "share": 0.4, "nitrogen": 0}, "what": "one periodic stack of amorphous Ba₀.₆Si₀.₄O₁.₄ and 4H-SiC(0001), with two interfaces", "formula": "Ba24C120H24O68Si136", "method": "Quenched from the melt with the learned potential PET-MAD, and partly relaxed in r²SCAN with the channel's inner planes held. The barriers use this stack's line-up, HSE06 edges for the channel, and dielectric-dependent PBE0 edges for the vibrating glass. The channel is two mirrored halves, whose backs are capped with hydrogen and face each other across a gap.", "check_against_measurements": {"summary": "Barriers for holes were compared with 18 photoemission values from three groups, mostly of simple oxides on GaN. A change of insulator within one group's values was 0.63 eV off, against 1.03 eV for predicting no change, but among the metal oxides alone it was hardly better than predicting no change. Barriers for electrons failed the same check (1.6 eV off, no better than no change), and oxynitrides, the interface's own dipole and the other properties are unchecked.", "properties": {"barrier for holes": {"bar": "missed, with an error in a change of 0.63 eV, where 0.5 was allowed and predicting no change gives 1.03", "least_change_taken_as_resolved": "0.65 eV"}}, "failed": {"barrier for electrons": "an error in a change of 1.63 eV, against a bar of 0.50 and 1.60 for predicting no change"}}, "known_limit": "Against 12 measured cases on GaN and SiC, ten of this method's conduction edges were within about 0.8 eV, as often high as low. MgO's was about 3 eV too low, and that of an oxide of Al and Ti 1.5 eV too high. So a change in the barrier for electrons between insulators was no better than predicting none.", "caveats": ["By our own rule, a cell is partly crystallised if its cations' strongest Bragg peak is over half a perfect crystal's. Glassy ones have 0.15 to 0.4 of it, and some lie between.", "The hybrid's gaps of these glasses can miss those of real films by about 2 eV either way. Silica's is 9.9 eV against a measured 8.9 (Afanas'ev and Stesmans, 2000), and MgO's barriers on GaN are 2.3 eV for holes and 0.1 for electrons, against a measured 1.2 and 2.8 (Supardan and colleagues, 2019)."], "quench_ps": 13.8, "partly_crystallised": false, "strongest_bragg_peak_of_the_cations": 0.276, "barriers_ev": {"electrons": 2.258, "holes": 0.881}, "r2scan_gap_at_one_k_point_ev": 0.327, "largest_force_left_ev_angstrom": 0.125, "structure_from_learned_potential": {"lattice_angstrom": [[9.228, 5.328, 0.0], [-9.228, 5.328, 0.0], [0.0, 0.0, 49.519]], "sites_fractional": [["Si", 0.9983, 0.5025, 0.5508], ["Si", 0.1664, 0.837, 0.5532], ["Si", 0.0013, 0.0016, 0.5528], ["Si", 0.166, 0.3367, 0.5525], ["Si", 0.3308, 0.6668, 0.5527], ["Si", 0.3335, 0.1687, 0.5539], ["Si", 0.5001, 0.5041, 0.5548], ["Si", 0.6695, 0.8381, 0.5534], ["Si", 0.5044, 0.0042, 0.5538], ["Si", 0.6664, 0.3353, 0.5561], ["Si", 0.8349, 0.671, 0.5559], ["Si", 0.8347, 0.1711, 0.5517], ["C", 0.1672, 0.6713, 0.5403], ["C", 0.3364, 0.0027, 0.5415], ["C", 0.1675, 0.1699, 0.5411], ["C", 0.3335, 0.5021, 0.5406], ["C", 0.4997, 0.8344, 0.5416], ["C", 0.4994, 0.3359, 0.5423], ["C", 0.6675, 0.6702, 0.542], ["C", 0.8357, 0.0029, 0.5405], ["C", 0.667, 0.1694, 0.5406], ["C", 0.8313, 0.5026, 0.5414], ["C", 0.0006, 0.8356, 0.5406], ["C", 0.0001, 0.3354, 0.5396], ["Si", 0.1667, 0.668, 0.5021], ["Si", 0.3343, 0.0007, 0.5027], ["Si", 0.167, 0.1674, 0.5025], ["Si", 0.3337, 0.5003, 0.5024], ["Si", 0.4998, 0.8333, 0.5027], ["Si", 0.5, 0.3338, 0.5033], ["Si", 0.6669, 0.6672, 0.5032], ["Si", 0.8338, 0.0, 0.5023], ["Si", 0.6663, 0.1674, 0.5026], ["Si", 0.8322, 0.5004, 0.503], ["Si", 0.9996, 0.8331, 0.5026], ["Si", 0.9997, 0.3333, 0.5018], ["C", 0.1667, 0.5, 0.49], ["C", 0.3333, 0.8333, 0.49], ["C", 0.1667, 1.0, 0.49], ["C", 0.3333, 0.3333, 0.49], ["C", 0.5, 0.6667, 0.49], ["C", 0.5, 0.1667, 0.49], ["C", 0.6667, 0.5, 0.49], ["C", 0.8333, 0.8333, 0.49], ["C", 0.6667, 1.0, 0.49], ["C", 0.8333, 0.3333, 0.49], ["C", 0.0, 0.6667, 0.49], ["C", 0.0, 0.1667, 0.49], ["Si", 0.1667, 0.5, 0.4517], ["Si", 0.3333, 0.8333, 0.4517], ["Si", 0.1667, 1.0, 0.4517], ["Si", 0.3333, 0.3333, 0.4517], ["Si", 0.5, 0.6667, 0.4517], ["Si", 0.5, 0.1667, 0.4517], ["Si", 0.6667, 0.5, 0.4517], ["Si", 0.8333, 0.8333, 0.4517], ["Si", 0.6667, 1.0, 0.4517], ["Si", 0.8333, 0.3333, 0.4517], ["Si", 0.0, 0.6667, 0.4517], ["Si", 0.0, 0.1667, 0.4517], ["C", 0.1667, 0.6667, 0.439], ["C", 0.3333, 0.0, 0.439], ["C", 0.1667, 0.1667, 0.439], ["C", 0.3333, 0.5, 0.439], ["C", 0.5, 0.8333, 0.439], ["C", 0.5, 0.3333, 0.439], ["C", 0.6667, 0.6667, 0.439], ["C", 0.8333, 0.0, 0.439], ["C", 0.6667, 0.1667, 0.439], ["C", 0.8333, 0.5, 0.439], ["C", 0.0, 0.8333, 0.439], ["C", 0.0, 0.3333, 0.439], ["Si", 0.1667, 0.6667, 0.4009], ["Si", 0.3333, 0.0, 0.4009], ["Si", 0.1667, 0.1667, 0.4009], ["Si", 0.3333, 0.5, 0.4009], ["Si", 0.5, 0.8333, 0.4009], ["Si", 0.5, 0.3333, 0.4009], ["Si", 0.6667, 0.6667, 0.4009], ["Si", 0.8333, 0.0, 0.4009], ["Si", 0.6667, 0.1667, 0.4009], ["Si", 0.8333, 0.5, 0.4009], ["Si", 0.0, 0.8333, 0.4009], ["Si", 0.0, 0.3333, 0.4009], ["C", 1.0, 0.5, 0.3883], ["C", 0.1667, 0.8333, 0.3883], ["C", 0.0, 0.0, 0.3883], ["C", 0.1667, 0.3333, 0.3883], ["C", 0.3333, 0.6667, 0.3883], ["C", 0.3333, 0.1667, 0.3883], ["C", 0.5, 0.5, 0.3883], ["C", 0.6667, 0.8333, 0.3883], ["C", 0.5, 1.0, 0.3883], ["C", 0.6667, 0.3333, 0.3883], ["C", 0.8333, 0.6667, 0.3883], ["C", 0.8333, 0.1667, 0.3883], ["Si", 1.0, 0.5, 0.35], ["Si", 0.1667, 0.8333, 0.35], ["Si", 0.0, 0.0, 0.35], ["Si", 0.1667, 0.3333, 0.35], ["Si", 0.3333, 0.6667, 0.35], ["Si", 0.3333, 0.1667, 0.35], ["Si", 0.5, 0.5, 0.35], ["Si", 0.6667, 0.8333, 0.35], ["Si", 0.5, 1.0, 0.35], ["Si", 0.6667, 0.3333, 0.35], ["Si", 0.8333, 0.6667, 0.35], ["Si", 0.8333, 0.1667, 0.35], ["C", 0.1667, 0.6667, 0.3373], ["C", 0.3333, 0.0, 0.3373], ["C", 0.1667, 0.1667, 0.3373], ["C", 0.3333, 0.5, 0.3373], ["C", 0.5, 0.8333, 0.3373], ["C", 0.5, 0.3333, 0.3373], ["C", 0.6667, 0.6667, 0.3373], ["C", 0.8333, 0.0, 0.3373], ["C", 0.6667, 0.1667, 0.3373], ["C", 0.8333, 0.5, 0.3373], ["C", 0.0, 0.8333, 0.3373], ["C", 0.0, 0.3333, 0.3373], ["H", 0.1667, 0.6667, 0.3157], ["H", 0.3333, 0.0, 0.3157], ["H", 0.1667, 0.1667, 0.3157], ["H", 0.3333, 0.5, 0.3157], ["H", 0.5, 0.8333, 0.3157], ["H", 0.5, 0.3333, 0.3157], ["H", 0.6667, 0.6667, 0.3157], ["H", 0.8333, 0.0, 0.3157], ["H", 0.6667, 0.1667, 0.3157], ["H", 0.8333, 0.5, 0.3157], ["H", 0.0, 0.8333, 0.3157], ["H", 0.0, 0.3333, 0.3157], ["Si", 0.9995, 0.5008, 0.001], ["Si", 0.1665, 0.8358, 0.0001], ["Si", 0.0029, 0.0019, 0.001], ["Si", 0.1671, 0.3372, 0.0009], ["Si", 0.3306, 0.6665, 0.9987], ["Si", 0.332, 0.1657, 0.0003], ["Si", 0.4991, 0.5013, 0.9979], ["Si", 0.6594, 0.8345, 0.9979], ["Si", 0.5006, 0.9988, 0.9989], ["Si", 0.6661, 0.3338, 0.0072], ["Si", 0.8329, 0.6731, 0.9981], ["Si", 0.8378, 0.1705, 0.0014], ["C", 0.1639, 0.6681, 0.0123], ["C", 0.3359, 0.0014, 0.0125], ["C", 0.1682, 0.1701, 0.0131], ["C", 0.334, 0.5008, 0.0124], ["C", 0.4979, 0.8345, 0.0125], ["C", 0.4983, 0.3331, 0.0125], ["C", 0.665, 0.6699, 0.0111], ["C", 0.8321, 0.9996, 0.0115], ["C", 0.6674, 0.1664, 0.0126], ["C", 0.8327, 0.5035, 0.0124], ["C", 0.9997, 0.8343, 0.0131], ["C", 0.001, 0.3361, 0.0143], ["Si", 0.1666, 0.6671, 0.0506], ["Si", 0.3337, 0.9996, 0.0507], ["Si", 0.167, 0.1673, 0.0511], ["Si", 0.3339, 0.5007, 0.0504], ["Si", 0.4994, 0.8329, 0.0504], ["Si", 0.4988, 0.3334, 0.0514], ["Si", 0.666, 0.6681, 0.0498], ["Si", 0.8329, 0.9991, 0.0505], ["Si", 0.6664, 0.1656, 0.0516], ["Si", 0.834, 0.5017, 0.0514], ["Si", 0.9996, 0.8333, 0.0509], ["Si", 0.0009, 0.3341, 0.0517], ["C", 0.1667, 0.5, 0.0634], ["C", 0.3333, 0.8333, 0.0634], ["C", 0.1667, 1.0, 0.0634], ["C", 0.3333, 0.3333, 0.0634], ["C", 0.5, 0.6667, 0.0634], ["C", 0.5, 0.1667, 0.0634], ["C", 0.6667, 0.5, 0.0634], ["C", 0.8333, 0.8333, 0.0634], ["C", 0.6667, 1.0, 0.0634], ["C", 0.8333, 0.3333, 0.0634], ["C", 0.0, 0.6667, 0.0634], ["C", 0.0, 0.1667, 0.0634], ["Si", 0.1667, 0.5, 0.1017], ["Si", 0.3333, 0.8333, 0.1017], ["Si", 0.1667, 1.0, 0.1017], ["Si", 0.3333, 0.3333, 0.1017], ["Si", 0.5, 0.6667, 0.1017], ["Si", 0.5, 0.1667, 0.1017], ["Si", 0.6667, 0.5, 0.1017], ["Si", 0.8333, 0.8333, 0.1017], ["Si", 0.6667, 1.0, 0.1017], ["Si", 0.8333, 0.3333, 0.1017], ["Si", 0.0, 0.6667, 0.1017], ["Si", 0.0, 0.1667, 0.1017], ["C", 0.1667, 0.6667, 0.1144], ["C", 0.3333, 0.0, 0.1144], ["C", 0.1667, 0.1667, 0.1144], ["C", 0.3333, 0.5, 0.1144], ["C", 0.5, 0.8333, 0.1144], ["C", 0.5, 0.3333, 0.1144], ["C", 0.6667, 0.6667, 0.1144], ["C", 0.8333, 0.0, 0.1144], ["C", 0.6667, 0.1667, 0.1144], ["C", 0.8333, 0.5, 0.1144], ["C", 0.0, 0.8333, 0.1144], ["C", 0.0, 0.3333, 0.1144], ["Si", 0.1667, 0.6667, 0.1526], ["Si", 0.3333, 0.0, 0.1526], ["Si", 0.1667, 0.1667, 0.1526], ["Si", 0.3333, 0.5, 0.1526], ["Si", 0.5, 0.8333, 0.1526], ["Si", 0.5, 0.3333, 0.1526], ["Si", 0.6667, 0.6667, 0.1526], ["Si", 0.8333, 0.0, 0.1526], ["Si", 0.6667, 0.1667, 0.1526], ["Si", 0.8333, 0.5, 0.1526], ["Si", 0.0, 0.8333, 0.1526], ["Si", 0.0, 0.3333, 0.1526], ["C", 1.0, 0.5, 0.1651], ["C", 0.1667, 0.8333, 0.1651], ["C", 0.0, 0.0, 0.1651], ["C", 0.1667, 0.3333, 0.1651], ["C", 0.3333, 0.6667, 0.1651], ["C", 0.3333, 0.1667, 0.1651], ["C", 0.5, 0.5, 0.1651], ["C", 0.6667, 0.8333, 0.1651], ["C", 0.5, 1.0, 0.1651], ["C", 0.6667, 0.3333, 0.1651], ["C", 0.8333, 0.6667, 0.1651], ["C", 0.8333, 0.1667, 0.1651], ["Si", 1.0, 0.5, 0.2034], ["Si", 0.1667, 0.8333, 0.2034], ["Si", 0.0, 0.0, 0.2034], ["Si", 0.1667, 0.3333, 0.2034], ["Si", 0.3333, 0.6667, 0.2034], ["Si", 0.3333, 0.1667, 0.2034], ["Si", 0.5, 0.5, 0.2034], ["Si", 0.6667, 0.8333, 0.2034], ["Si", 0.5, 1.0, 0.2034], ["Si", 0.6667, 0.3333, 0.2034], ["Si", 0.8333, 0.6667, 0.2034], ["Si", 0.8333, 0.1667, 0.2034], ["C", 0.1667, 0.6667, 0.2161], ["C", 0.3333, 0.0, 0.2161], ["C", 0.1667, 0.1667, 0.2161], ["C", 0.3333, 0.5, 0.2161], ["C", 0.5, 0.8333, 0.2161], ["C", 0.5, 0.3333, 0.2161], ["C", 0.6667, 0.6667, 0.2161], ["C", 0.8333, 0.0, 0.2161], ["C", 0.6667, 0.1667, 0.2161], ["C", 0.8333, 0.5, 0.2161], ["C", 0.0, 0.8333, 0.2161], ["C", 0.0, 0.3333, 0.2161], ["H", 0.1667, 0.6667, 0.2377], ["H", 0.3333, 0.0, 0.2377], ["H", 0.1667, 0.1667, 0.2377], ["H", 0.3333, 0.5, 0.2377], ["H", 0.5, 0.8333, 0.2377], ["H", 0.5, 0.3333, 0.2377], ["H", 0.6667, 0.6667, 0.2377], ["H", 0.8333, 0.0, 0.2377], ["H", 0.6667, 0.1667, 0.2377], ["H", 0.8333, 0.5, 0.2377], ["H", 0.0, 0.8333, 0.2377], ["H", 0.0, 0.3333, 0.2377], ["Si", 0.687, 0.1149, 0.6578], ["O", 0.3238, 0.6644, 0.9672], ["O", 0.6677, 0.5734, 0.719], ["Ba", 0.46, 0.2191, 0.6392], ["O", 0.5013, 0.096, 0.8141], ["O", 0.842, 0.6828, 0.588], ["O", 0.4581, 0.5026, 0.804], ["O", 0.1718, 0.8631, 0.9673], ["O", 0.6645, 0.3294, 0.5881], ["O", 0.2158, 0.9864, 0.8218], ["Si", 0.6347, 0.6371, 0.8798], ["Ba", 0.7074, 0.3665, 0.7191], ["O", 0.5147, 0.678, 0.6316], ["O", 0.1329, 0.5002, 0.629], ["Si", 0.3413, 0.7819, 0.7702], ["O", 0.969, 0.3113, 0.8724], ["Ba", 0.9494, 0.8855, 0.835], ["Ba", 0.3516, 0.7795, 0.638], ["O", 0.3072, 0.1419, 0.5872], ["O", 0.181, 0.2753, 0.6894], ["O", 0.7281, 0.3514, 0.7721], ["O", 0.272, 0.8455, 0.7486], ["Ba", 0.3715, 0.556, 0.9266], ["O", 0.9934, 0.3381, 0.9242], ["Si", 0.1603, 0.9973, 0.5995], ["Ba", 0.9393, 0.0732, 0.7173], ["O", 0.4672, 0.5703, 0.8732], ["O", 0.0674, 0.411, 0.8214], ["O", 0.8732, 0.7412, 0.7947], ["Ba", 0.8525, 0.8796, 0.9255], ["O", 0.53, 0.0047, 0.5878], ["O", 0.6549, 0.621, 0.9122], ["Ba", 0.6364, 0.6765, 0.7681], ["O", 0.8547, 0.1919, 0.9686], ["O", 0.3157, 0.15, 0.9671], ["Si", 0.2873, 0.2381, 0.7092], ["O", 0.1668, 0.5642, 0.8938], ["O", 0.9863, 0.7139, 0.8675], ["Ba", 0.5121, 0.9111, 0.7113], ["O", 0.3759, 0.8951, 0.8522], ["Ba", 0.1675, 0.495, 0.7178], ["O", 0.348, 0.3906, 0.6332], ["Si", 0.4924, 0.5247, 0.6204], ["O", 0.647, 0.8488, 0.9646], ["Si", 0.01, 0.4285, 0.8964], ["Si", 0.862, 0.5499, 0.8677], ["Ba", 0.2291, 0.8288, 0.8968], ["O", 0.971, 0.5418, 0.7249], ["O", 0.3207, 0.7014, 0.6879], ["Si", 0.9301, 0.3295, 0.8406], ["O", 0.4566, 0.835, 0.9218], ["O", 0.9696, 0.1201, 0.7672], ["Ba", 0.8516, 0.4983, 0.6229], ["O", 0.9849, 0.4738, 0.9679], ["O", 0.8367, 0.6728, 0.9659], ["Ba", 0.8038, 0.8072, 0.6317], ["O", 0.0194, 0.0035, 0.5864], ["O", 0.168, 0.8568, 0.5869], ["O", 0.8259, 0.1598, 0.5853], ["O", 0.6264, 0.5162, 0.6345], ["Ba", 0.3337, 0.61, 0.835], ["Ba", 0.1114, 0.7995, 0.7023], ["Ba", 0.4736, 0.5427, 0.6824], ["O", 0.733, 0.8085, 0.8719], ["Si", 0.9952, 0.3346, 0.9562], ["O", 0.2547, 0.6049, 0.7684], ["O", 0.9086, 0.8189, 0.7311], ["O", 0.5142, 0.0189, 0.6636], ["O", 0.4328, 0.2753, 0.6921], ["O", 0.787, 0.1148, 0.6818], ["Ba", 0.689, 0.4449, 0.9387], ["O", 0.6853, 0.8149, 0.7063], ["Ba", 0.7217, 0.1164, 0.7845], ["O", 0.4978, 0.4814, 0.9661], ["Ba", 0.5899, 0.3684, 0.8146], ["O", 0.1581, 0.3549, 0.5859], ["O", 0.6808, 0.8728, 0.5867], ["Ba", 0.2108, 0.3504, 0.7817], ["O", 0.4936, 0.5131, 0.5873], ["Si", 0.5818, 0.933, 0.943], ["O", 0.8578, 0.7385, 0.6794], ["O", 0.3102, 0.8158, 0.8018], ["Ba", 0.6441, 0.003, 0.8731], ["Ba", 0.1036, 0.9645, 0.7685], ["O", 0.5254, 0.0107, 0.966], ["O", 0.8092, 0.1681, 0.8331], ["Ba", 0.9699, 0.5741, 0.7777], ["Si", 0.1723, 0.0063, 0.9542], ["O", 0.5158, 0.8523, 0.7657], ["O", 0.192, 0.0693, 0.7184], ["O", 0.1411, 0.3365, 0.9675], ["O", 0.7099, 0.0264, 0.6304], ["Si", 0.3511, 0.9565, 0.8231], ["O", 0.8785, 0.472, 0.8963], ["O", 0.0289, 0.0077, 0.9681], ["O", 0.1492, 0.9936, 0.9229], ["O", 0.0178, 0.5014, 0.5837], ["Si", 0.6841, 0.0201, 0.5981], ["Si", 0.1569, 0.4992, 0.5976], ["O", 0.3031, 0.6448, 0.5861], ["O", 0.7192, 0.0343, 0.9244], ["O", 0.7017, 0.5366, 0.8655], ["O", 0.7262, 0.2749, 0.6496], ["Si", 0.7827, 0.7349, 0.7083], ["Ba", 0.087, 0.2365, 0.6416], ["O", 0.1526, 0.0019, 0.6313], ["O", 0.8587, 0.441, 0.8437], ["O", 0.3208, 0.3493, 0.7347]]}, "structure_after_r2scan": {"lattice_angstrom": [[9.228, 5.328, 0.0], [-9.228, 5.328, 0.0], [0.0, 0.0, 49.519]], "sites_fractional": [["Si", 0.9972, 0.5, 0.5511], ["Si", 0.1655, 0.8343, 0.553], ["Si", 0.0002, 0.9991, 0.5527], ["Si", 0.1651, 0.3341, 0.5523], ["Si", 0.3293, 0.6635, 0.5528], ["Si", 0.3323, 0.1658, 0.5538], ["Si", 0.4989, 0.5006, 0.5544], ["Si", 0.6685, 0.8349, 0.5534], ["Si", 0.5039, 0.0016, 0.5539], ["Si", 0.6657, 0.3325, 0.5561], ["Si", 0.8341, 0.6683, 0.5561], ["Si", 0.8336, 0.1681, 0.5519], ["C", 0.166, 0.6688, 0.5403], ["C", 0.3361, 0.0004, 0.5414], ["C", 0.1665, 0.1678, 0.5409], ["C", 0.3329, 0.4998, 0.5404], ["C", 0.4984, 0.8316, 0.5416], ["C", 0.4986, 0.3332, 0.5421], ["C", 0.6666, 0.6674, 0.542], ["C", 0.8349, 0.0005, 0.5404], ["C", 0.6664, 0.1671, 0.5406], ["C", 0.8308, 0.5004, 0.5414], ["C", 0.9996, 0.8333, 0.5405], ["C", 0.9988, 0.3329, 0.5396], ["Si", 0.1665, 0.6676, 0.5023], ["Si", 0.3345, 0.0003, 0.5029], ["Si", 0.1669, 0.1672, 0.5026], ["Si", 0.3336, 0.4999, 0.5025], ["Si", 0.4994, 0.8326, 0.5029], ["Si", 0.4998, 0.3331, 0.5034], ["Si", 0.6669, 0.6668, 0.5033], ["Si", 0.8338, 0.9997, 0.5024], ["Si", 0.6663, 0.167, 0.5028], ["Si", 0.8322, 0.5, 0.5032], ["Si", 0.9994, 0.8326, 0.5027], ["Si", 0.9992, 0.3327, 0.502], ["C", 0.1667, 0.5, 0.49], ["C", 0.3333, 0.8333, 0.49], ["C", 0.1667, 1.0, 0.49], ["C", 0.3333, 0.3333, 0.49], ["C", 0.5, 0.6667, 0.49], ["C", 0.5, 0.1667, 0.49], ["C", 0.6667, 0.5, 0.49], ["C", 0.8333, 0.8333, 0.49], ["C", 0.6667, 1.0, 0.49], ["C", 0.8333, 0.3333, 0.49], ["C", 0.0, 0.6667, 0.49], ["C", 0.0, 0.1667, 0.49], ["Si", 0.1667, 0.5, 0.4517], ["Si", 0.3333, 0.8333, 0.4517], ["Si", 0.1667, 1.0, 0.4517], ["Si", 0.3333, 0.3333, 0.4517], ["Si", 0.5, 0.6667, 0.4517], ["Si", 0.5, 0.1667, 0.4517], ["Si", 0.6667, 0.5, 0.4517], ["Si", 0.8333, 0.8333, 0.4517], ["Si", 0.6667, 1.0, 0.4517], ["Si", 0.8333, 0.3333, 0.4517], ["Si", 0.0, 0.6667, 0.4517], ["Si", 0.0, 0.1667, 0.4517], ["C", 0.1667, 0.6667, 0.439], ["C", 0.3333, 0.0, 0.439], ["C", 0.1667, 0.1667, 0.439], ["C", 0.3333, 0.5, 0.439], ["C", 0.5, 0.8333, 0.439], ["C", 0.5, 0.3333, 0.439], ["C", 0.6667, 0.6667, 0.439], ["C", 0.8333, 0.0, 0.439], ["C", 0.6667, 0.1667, 0.439], ["C", 0.8333, 0.5, 0.439], ["C", 0.0, 0.8333, 0.439], ["C", 0.0, 0.3333, 0.439], ["Si", 0.1667, 0.6667, 0.4009], ["Si", 0.3333, 0.0, 0.4009], ["Si", 0.1667, 0.1667, 0.4009], ["Si", 0.3333, 0.5, 0.4009], ["Si", 0.5, 0.8333, 0.4009], ["Si", 0.5, 0.3333, 0.4009], ["Si", 0.6667, 0.6667, 0.4009], ["Si", 0.8333, 0.0, 0.4009], ["Si", 0.6667, 0.1667, 0.4009], ["Si", 0.8333, 0.5, 0.4009], ["Si", 0.0, 0.8333, 0.4009], ["Si", 0.0, 0.3333, 0.4009], ["C", 1.0, 0.5, 0.3883], ["C", 0.1667, 0.8333, 0.3883], ["C", 0.0, 0.0, 0.3883], ["C", 0.1667, 0.3333, 0.3883], ["C", 0.3333, 0.6667, 0.3883], ["C", 0.3333, 0.1667, 0.3883], ["C", 0.5, 0.5, 0.3883], ["C", 0.6667, 0.8333, 0.3883], ["C", 0.5, 1.0, 0.3883], ["C", 0.6667, 0.3333, 0.3883], ["C", 0.8333, 0.6667, 0.3883], ["C", 0.8333, 0.1667, 0.3883], ["Si", 1.0, 0.5, 0.35], ["Si", 0.1667, 0.8333, 0.35], ["Si", 0.0, 0.0, 0.35], ["Si", 0.1667, 0.3333, 0.35], ["Si", 0.3333, 0.6667, 0.35], ["Si", 0.3333, 0.1667, 0.35], ["Si", 0.5, 0.5, 0.35], ["Si", 0.6667, 0.8333, 0.35], ["Si", 0.5, 1.0, 0.35], ["Si", 0.6667, 0.3333, 0.35], ["Si", 0.8333, 0.6667, 0.35], ["Si", 0.8333, 0.1667, 0.35], ["C", 0.1667, 0.6667, 0.3373], ["C", 0.3333, 0.0, 0.3373], ["C", 0.1667, 0.1667, 0.3373], ["C", 0.3333, 0.5, 0.3373], ["C", 0.5, 0.8333, 0.3373], ["C", 0.5, 0.3333, 0.3373], ["C", 0.6667, 0.6667, 0.3373], ["C", 0.8333, 0.0, 0.3373], ["C", 0.6667, 0.1667, 0.3373], ["C", 0.8333, 0.5, 0.3373], ["C", 0.0, 0.8333, 0.3373], ["C", 0.0, 0.3333, 0.3373], ["H", 0.1667, 0.6667, 0.3157], ["H", 0.3333, 0.0, 0.3157], ["H", 0.1667, 0.1667, 0.3157], ["H", 0.3333, 0.5, 0.3157], ["H", 0.5, 0.8333, 0.3157], ["H", 0.5, 0.3333, 0.3157], ["H", 0.6667, 0.6667, 0.3157], ["H", 0.8333, 0.0, 0.3157], ["H", 0.6667, 0.1667, 0.3157], ["H", 0.8333, 0.5, 0.3157], ["H", 0.0, 0.8333, 0.3157], ["H", 0.0, 0.3333, 0.3157], ["Si", 0.9999, 0.4978, 0.0003], ["Si", 0.1667, 0.8337, 0.9999], ["Si", 0.0032, 1.0, 0.0006], ["Si", 0.1679, 0.3351, 0.0008], ["Si", 0.331, 0.6637, 0.9983], ["Si", 0.3316, 0.1631, 0.0], ["Si", 0.5008, 0.4995, 0.9977], ["Si", 0.6599, 0.8326, 0.9978], ["Si", 0.5003, 0.9961, 0.9986], ["Si", 0.6662, 0.3318, 0.008], ["Si", 0.834, 0.6723, 0.9979], ["Si", 0.838, 0.168, 0.0013], ["C", 0.1639, 0.6658, 0.0119], ["C", 0.3362, 0.9995, 0.0124], ["C", 0.1682, 0.1682, 0.013], ["C", 0.3351, 0.4989, 0.0123], ["C", 0.498, 0.8324, 0.0124], ["C", 0.4982, 0.3306, 0.0124], ["C", 0.6658, 0.6686, 0.0111], ["C", 0.8326, 0.9977, 0.0115], ["C", 0.6674, 0.1643, 0.0125], ["C", 0.8333, 0.5016, 0.012], ["C", 0.0004, 0.8331, 0.0131], ["C", 0.0013, 0.3343, 0.0142], ["Si", 0.1664, 0.6665, 0.0503], ["Si", 0.3337, 0.9991, 0.0505], ["Si", 0.1669, 0.1669, 0.0509], ["Si", 0.3342, 0.5004, 0.0502], ["Si", 0.499, 0.8324, 0.0502], ["Si", 0.4985, 0.3328, 0.0514], ["Si", 0.6661, 0.668, 0.0497], ["Si", 0.8332, 0.9987, 0.0503], ["Si", 0.6663, 0.1652, 0.0516], ["Si", 0.8341, 0.5014, 0.0513], ["Si", 0.9996, 0.8331, 0.0507], ["Si", 0.0011, 0.3339, 0.0514], ["C", 0.1667, 0.5, 0.0634], ["C", 0.3333, 0.8333, 0.0634], ["C", 0.1667, 1.0, 0.0634], ["C", 0.3333, 0.3333, 0.0634], ["C", 0.5, 0.6667, 0.0634], ["C", 0.5, 0.1667, 0.0634], ["C", 0.6667, 0.5, 0.0634], ["C", 0.8333, 0.8333, 0.0634], ["C", 0.6667, 1.0, 0.0634], ["C", 0.8333, 0.3333, 0.0634], ["C", 0.0, 0.6667, 0.0634], ["C", 0.0, 0.1667, 0.0634], ["Si", 0.1667, 0.5, 0.1017], ["Si", 0.3333, 0.8333, 0.1017], ["Si", 0.1667, 1.0, 0.1017], ["Si", 0.3333, 0.3333, 0.1017], ["Si", 0.5, 0.6667, 0.1017], ["Si", 0.5, 0.1667, 0.1017], ["Si", 0.6667, 0.5, 0.1017], ["Si", 0.8333, 0.8333, 0.1017], ["Si", 0.6667, 1.0, 0.1017], ["Si", 0.8333, 0.3333, 0.1017], ["Si", 0.0, 0.6667, 0.1017], ["Si", 0.0, 0.1667, 0.1017], ["C", 0.1667, 0.6667, 0.1144], ["C", 0.3333, 0.0, 0.1144], ["C", 0.1667, 0.1667, 0.1144], ["C", 0.3333, 0.5, 0.1144], ["C", 0.5, 0.8333, 0.1144], ["C", 0.5, 0.3333, 0.1144], ["C", 0.6667, 0.6667, 0.1144], ["C", 0.8333, 0.0, 0.1144], ["C", 0.6667, 0.1667, 0.1144], ["C", 0.8333, 0.5, 0.1144], ["C", 0.0, 0.8333, 0.1144], ["C", 0.0, 0.3333, 0.1144], ["Si", 0.1667, 0.6667, 0.1526], ["Si", 0.3333, 0.0, 0.1526], ["Si", 0.1667, 0.1667, 0.1526], ["Si", 0.3333, 0.5, 0.1526], ["Si", 0.5, 0.8333, 0.1526], ["Si", 0.5, 0.3333, 0.1526], ["Si", 0.6667, 0.6667, 0.1526], ["Si", 0.8333, 0.0, 0.1526], ["Si", 0.6667, 0.1667, 0.1526], ["Si", 0.8333, 0.5, 0.1526], ["Si", 0.0, 0.8333, 0.1526], ["Si", 0.0, 0.3333, 0.1526], ["C", 1.0, 0.5, 0.1651], ["C", 0.1667, 0.8333, 0.1651], ["C", 0.0, 0.0, 0.1651], ["C", 0.1667, 0.3333, 0.1651], ["C", 0.3333, 0.6667, 0.1651], ["C", 0.3333, 0.1667, 0.1651], ["C", 0.5, 0.5, 0.1651], ["C", 0.6667, 0.8333, 0.1651], ["C", 0.5, 1.0, 0.1651], ["C", 0.6667, 0.3333, 0.1651], ["C", 0.8333, 0.6667, 0.1651], ["C", 0.8333, 0.1667, 0.1651], ["Si", 1.0, 0.5, 0.2034], ["Si", 0.1667, 0.8333, 0.2034], ["Si", 0.0, 0.0, 0.2034], ["Si", 0.1667, 0.3333, 0.2034], ["Si", 0.3333, 0.6667, 0.2034], ["Si", 0.3333, 0.1667, 0.2034], ["Si", 0.5, 0.5, 0.2034], ["Si", 0.6667, 0.8333, 0.2034], ["Si", 0.5, 1.0, 0.2034], ["Si", 0.6667, 0.3333, 0.2034], ["Si", 0.8333, 0.6667, 0.2034], ["Si", 0.8333, 0.1667, 0.2034], ["C", 0.1667, 0.6667, 0.2161], ["C", 0.3333, 0.0, 0.2161], ["C", 0.1667, 0.1667, 0.2161], ["C", 0.3333, 0.5, 0.2161], ["C", 0.5, 0.8333, 0.2161], ["C", 0.5, 0.3333, 0.2161], ["C", 0.6667, 0.6667, 0.2161], ["C", 0.8333, 0.0, 0.2161], ["C", 0.6667, 0.1667, 0.2161], ["C", 0.8333, 0.5, 0.2161], ["C", 0.0, 0.8333, 0.2161], ["C", 0.0, 0.3333, 0.2161], ["H", 0.1667, 0.6667, 0.2377], ["H", 0.3333, 0.0, 0.2377], ["H", 0.1667, 0.1667, 0.2377], ["H", 0.3333, 0.5, 0.2377], ["H", 0.5, 0.8333, 0.2377], ["H", 0.5, 0.3333, 0.2377], ["H", 0.6667, 0.6667, 0.2377], ["H", 0.8333, 0.0, 0.2377], ["H", 0.6667, 0.1667, 0.2377], ["H", 0.8333, 0.5, 0.2377], ["H", 0.0, 0.8333, 0.2377], ["H", 0.0, 0.3333, 0.2377], ["Si", 0.6858, 0.1005, 0.6589], ["O", 0.3234, 0.6572, 0.9668], ["O", 0.6685, 0.5412, 0.7158], ["Ba", 0.4575, 0.2017, 0.6384], ["O", 0.5152, 0.05, 0.8189], ["O", 0.8403, 0.6777, 0.5882], ["O", 0.4558, 0.4566, 0.8034], ["O", 0.1717, 0.8593, 0.9671], ["O", 0.6632, 0.3246, 0.588], ["O", 0.2266, 0.955, 0.8193], ["Si", 0.6493, 0.6239, 0.8791], ["Ba", 0.7047, 0.329, 0.7173], ["O", 0.5102, 0.6631, 0.631], ["O", 0.13, 0.4907, 0.6292], ["Si", 0.3473, 0.7421, 0.7693], ["O", 0.9953, 0.305, 0.8713], ["Ba", 0.9548, 0.8522, 0.8328], ["Ba", 0.3511, 0.7647, 0.6386], ["O", 0.3044, 0.1368, 0.5869], ["O", 0.173, 0.24, 0.6886], ["O", 0.7214, 0.3013, 0.7717], ["O", 0.2812, 0.8085, 0.7476], ["Ba", 0.3828, 0.551, 0.9266], ["O", 0.9934, 0.319, 0.924], ["Si", 0.1578, 0.992, 0.5992], ["Ba", 0.9381, 0.0378, 0.7166], ["O", 0.4829, 0.5678, 0.8728], ["O", 0.0573, 0.3758, 0.8184], ["O", 0.8743, 0.6982, 0.7929], ["Ba", 0.8541, 0.8785, 0.9247], ["O", 0.5304, 0.0008, 0.5879], ["O", 0.6692, 0.6102, 0.9116], ["Ba", 0.6361, 0.6253, 0.7666], ["O", 0.8543, 0.186, 0.9684], ["O", 0.3154, 0.1457, 0.9668], ["Si", 0.2843, 0.2078, 0.7081], ["O", 0.1737, 0.5499, 0.8963], ["O", 0.9944, 0.6793, 0.8635], ["Ba", 0.5243, 0.8793, 0.7109], ["O", 0.3573, 0.8397, 0.8523], ["Ba", 0.1661, 0.4623, 0.7173], ["O", 0.3425, 0.374, 0.6321], ["Si", 0.4872, 0.5097, 0.6199], ["O", 0.6476, 0.8451, 0.9644], ["Si", 0.0177, 0.4121, 0.8963], ["Si", 0.8628, 0.5196, 0.8661], ["Ba", 0.2227, 0.8074, 0.8972], ["O", 0.9684, 0.5064, 0.7252], ["O", 0.3234, 0.6743, 0.6876], ["Si", 0.9319, 0.2979, 0.8404], ["O", 0.4551, 0.8251, 0.9219], ["O", 0.9687, 0.0749, 0.7672], ["Ba", 0.8487, 0.4904, 0.624], ["O", 0.9833, 0.4666, 0.967], ["O", 0.8408, 0.672, 0.9658], ["Ba", 0.7953, 0.7926, 0.6334], ["O", 0.0181, 0.0001, 0.5863], ["O", 0.1667, 0.8529, 0.5865], ["O", 0.824, 0.154, 0.5855], ["O", 0.6196, 0.5, 0.6341], ["Ba", 0.3265, 0.5707, 0.8344], ["Ba", 0.1202, 0.7689, 0.7022], ["Ba", 0.468, 0.5129, 0.6817], ["O", 0.7539, 0.7939, 0.871], ["Si", 0.9957, 0.3268, 0.9559], ["O", 0.256, 0.5653, 0.7681], ["O", 0.9079, 0.7852, 0.7276], ["O", 0.5135, 0.0022, 0.6647], ["O", 0.4283, 0.2465, 0.6906], ["O", 0.7839, 0.0974, 0.6831], ["Ba", 0.7021, 0.4431, 0.9395], ["O", 0.7002, 0.7835, 0.697], ["Ba", 0.7263, 0.0723, 0.7856], ["O", 0.5043, 0.4771, 0.9661], ["Ba", 0.5854, 0.3204, 0.8145], ["O", 0.1554, 0.3504, 0.5856], ["O", 0.6797, 0.8672, 0.5866], ["Ba", 0.2124, 0.3092, 0.7806], ["O", 0.4904, 0.5047, 0.5868], ["Si", 0.581, 0.9273, 0.9427], ["O", 0.8722, 0.692, 0.6762], ["O", 0.3211, 0.7812, 0.8008], ["Ba", 0.629, 0.9633, 0.8708], ["Ba", 0.101, 0.9172, 0.767], ["O", 0.526, 0.007, 0.9657], ["O", 0.8176, 0.1313, 0.8352], ["Ba", 0.9683, 0.5237, 0.7782], ["Si", 0.1725, 0.0019, 0.9539], ["O", 0.5213, 0.8071, 0.7643], ["O", 0.1929, 0.0406, 0.7183], ["O", 0.1422, 0.3325, 0.9675], ["O", 0.7092, 0.0165, 0.6307], ["Si", 0.3534, 0.9142, 0.8232], ["O", 0.8819, 0.4489, 0.8952], ["O", 0.0296, 0.0046, 0.9677], ["O", 0.1511, 0.9885, 0.9225], ["O", 0.0154, 0.4973, 0.584], ["Si", 0.6835, 0.0136, 0.5985], ["Si", 0.1536, 0.4931, 0.5978], ["O", 0.2993, 0.6392, 0.5861], ["O", 0.7158, 0.0267, 0.9235], ["O", 0.7065, 0.515, 0.8648], ["O", 0.727, 0.261, 0.6504], ["Si", 0.7898, 0.6976, 0.7038], ["Ba", 0.082, 0.2214, 0.6406], ["O", 0.1512, 0.9955, 0.631], ["O", 0.8491, 0.3995, 0.8433], ["O", 0.3211, 0.3242, 0.7329]]}, "definitions": "The barrier for holes is the channel's valence edge less the insulator's, and that for electrons is the insulator's conduction edge less the channel's. By our own rule, the glass's valence edge passes over one filled level for every 20 anions, which in oxides usually puts it 0.2 to 0.7 eV under the highest, and with nitrogen can put it further. Its conduction edge passes over up to as many empty levels that are spread over fewer than ten atoms.", "run_times": ["r²SCAN and HSE06 on the channel's crystal (8 atoms): 8 s on 16 vCPUs (Intel Xeon).", "melt, quench and vibrations of the glass with PET-MAD, 6 runs (101 atoms): 2,441 to 2,555 s each on 4 vCPUs (AMD EPYC).", "r²SCAN relaxation of the glass in the DFT code, 6 runs (101 atoms): 226 to 687 s each on 16 vCPUs (AMD EPYC, Intel Xeon).", "levels of the glass in the DFT code, once with HSE06 and twice with dielectric-dependent PBE0, 6 runs (101 atoms): 217 to 261 s each on 16 vCPUs (AMD EPYC).", "melt and quench of the insulator on the channel with PET-MAD, 10 runs (276 atoms): 920 to 2,690 s each on 16 vCPUs (AMD EPYC, Intel Xeon).", "r²SCAN relaxation of the stack in the DFT code, 10 runs (372 atoms): 213 to 1,163 s each on 16 vCPUs (AMD EPYC, Intel Xeon)."]}